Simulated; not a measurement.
{"formula": "KTaO3", "space_group": "Pm-3m", "property": "refractive index and optical absorption", "method": {"name": "r²SCAN by independent particles, moved to HSE06's gap, without excitons, local fields, phonons or spin–orbit coupling", "program": "dft", "known_error": "In our tests on 54 crystals with direct gaps over 1.2 eV, it missed the refractive index measured below the gap by 3% on average, while Abbe numbers were about a quarter too high, and absorption near the edge was often only half the measured."}, "notes": ["The onsets share the error of HSE06's gap. In our tests on 25 oxides of early transition metals to which it gave 2 to 4 eV, HSE06 missed the measured gap, mostly an edge of absorption, by 0.4 eV on average, and was usually too wide.", "The remaining notes are on the crystal's structure and ground state.", "The gap in r²SCAN is typically 20 to 30% too narrow, by our tests.", "With spin–orbit coupling a gap in r²SCAN is usually too narrow, so it needn't be nearer the real one than the gap without."], "caution": "Some of these results are doubtful; see the notes after them.", "structure": {"cell": {"a": 3.99}, "sites": [["K", "1a", 0, 0, 0], ["Ta", "1b", 0.5, 0.5, 0.5], ["O", "3c", 0, 0.5, 0.5]], "relaxed_in": "r²SCAN", "starting_structure": "a measured one from the Crystallography Open Database"}, "values": {"refractive_index_at_long_wavelengths": 2.11, "electronic_permittivity": 4.45, "refractive_index_at_589_nm": 2.18, "abbe_number": 22, "onset_of_direct_absorption_at_1_per_μm_eV": 4.24, "onset_above_band_gap_eV": 0.66, "onset_of_direct_absorption_at_10_per_μm_eV": 4.44, "direct_absorption_at_589_nm_per_μm": 0, "efficiency_of_an_ideal_solar_cell_0.5_μm_thick_by_direct_absorption_percent": 0.0}, "measured": ["The measured refractive index is 2.152, for light of 1,539 nm, on a single crystal (quoted by Wang et al., Light: Science & Applications, 2025).", "An index that is measured with visible or near-infrared light lies above its long-wavelength limit, and the more so the nearer the light is to the gap.", "Measured: electronic permittivity 4.3 (single crystal, infrared reflectivity).", "Measured: electronic permittivity 4.592.", "Measured: refractive index 2.24 (cubic perovskite, at 633 nm, 298 K).", "Measured: refractive index 2.24 (cubic, single crystal, at 623 nm).", "Measured: refractive index 2.24 (cubic perovskite, single crystal, paraelectric phase)."], "ground_state": {"method": "r²SCAN", "program": "dft", "energy_above_hull_meV_per_atom": 0, "magnetic_order": "none"}, "notes_on_the_results": {"notes": ["Every transition is moved up by 0.96 eV, which makes the least direct gap 4.23 eV, as in HSE06. The band gap in HSE06 is 3.58 eV, and without phonons nothing is absorbed between the two.", "The transition across r²SCAN's least direct gap, at Γ, is allowed: its Kane energy 2|p|²/m is 1.79 eV, as a mean over polarisations. Several states lie at each end, and the Kane energy is summed over those at one end.", "Up to 11 eV, the mean ε₂, smoothed, has a peak of 6.4 at 7.5 eV.", "Spin–orbit coupling, which is left out, narrows the least direct gap by 0.21 eV, and may move the onsets by as much.", "The remaining notes are on the crystal's structure and ground state.", "Learned potentials relaxed some other structures of this formula and put them higher, and DFT didn't calculate them, so one may still be lower."]}, "run_times": {"this_property": ["HSE06 single point (5 atoms, 128 k-points): 5 s on 16 vCPUs (AMD EPYC).", "r²SCAN single point with independent-particle optics, 2 runs (5 atoms, 256 k-points): 6 s (1 k-point for the optics, 14 empty bands) and 14 s (20 empty bands) on 4 vCPUs (Intel Xeon).", "Together these used 2.7 vCPU-minutes."]}}